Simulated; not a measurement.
{"formula": "Ta3VRu", "space_group": "C2/m", "property": "Bader charges", "method": {"name": "r²SCAN, with Bader's analysis of the density", "program": "our DFT code", "known_error": "In our tests on over 100 crystals, our DFT code's and VASP's mean charges of an element differed by 0.01 e in the median, and by about 0.3 e at most, in perchlorates, where our DFT code's match a calculation with all the electrons."}, "notes": ["Sites are numbered by element in the order of the structure's list, and are given only where an element's atoms differ by 0.05 e or more.", "A Bader charge is not an oxidation state: in a salt it's usually smaller, and in an alloy it also counts how the atoms share the space.", "Our own script averages the atoms' charges, and gives any maximum of the density on a bond between two like atoms of a non-metal or metalloid to those atoms.", "Electrons between the atoms, as in an electride, count as an atom's unless the density has a maximum there.", "The values leave out spin–orbit coupling."], "caution": "The crystal's structure or ground state is in some doubt; see the notes after the results.", "values": {"mean_charges_e": {"Ta": 0.27, "V": 0.51, "Ru": -1.31}, "charges_of_unlike_sites_e": {"Ta1": -0.06, "Ta2": 0.27, "Ta3": 0.59}, "mean_basin_volumes_Å3": {"Ta": 16.5, "V": 11.9, "Ru": 19.1}}, "structure": {"cell": {"a": 10.153, "b": 3.15, "c": 10.089, "beta": 90.7}, "sites": [["Ta", "4i", 0.1426, 0, 0.4546], ["Ta", "4i", 0.251, 0, 0.7495], ["Ta", "4i", 0.3561, 0, 0.0483], ["V", "4i", 0.45, 0, 0.3463], ["Ru", "4i", 0.0501, 0, 0.1514]], "relaxed_in": "r²SCAN", "starting_structure": "a calculated one from the Alexandria database"}, "ground_state": {"method": "r²SCAN", "program": "our DFT code", "energy_above_hull_meV_per_atom": 70, "magnetic_order": "antiferromagnetic", "kind_of_order_is_decided_in_this_method": false}, "notes_on_the_results": {"notes": ["The remaining notes are on the crystal's structure and ground state.", "The magnetic order is undecided, since the lowest states are too close to rank with confidence. Only some starts reach its moments, and DFT often gives such a metal moments that the real one lacks, so this one's may not be real."]}, "run_times": {"this_property": ["Our DFT code, r²SCAN single point with Bader charges (10 atoms, 576 k-points, spin-polarised): 1.9 min on 16 vCPUs (AMD EPYC)."]}}